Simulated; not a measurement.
{"formula": "FeIn2TeSe3", "space_group": "P1", "property": "electronic permittivity and Born charges", "method": {"name": "HSE06 perturbation theory, with the ions held, on the structure from r²SCAN+rVV10, in its magnetic order", "program": "dft", "known_error": "In our tests of HSE06 on 15 magnetic insulators, beside four in which it gave no value or didn't finish, the electronic permittivity was typically 6% from the measured one, and no crystal's mean error was much over 10%, except in two compounds of Eu, whose values were 20 and 51% too high."}, "notes": ["The structure's stability wasn't tested in HSE06.", "The values leave out spin–orbit coupling.", "The remaining notes are on the crystal's structure and ground state.", "Without a U, the gap in r²SCAN+rVV10 of a compound with moments on an open d shell can be several times too narrow.", "r²SCAN+rVV10 can choose the wrong magnetic order, or give one to a crystal that really has none."], "caution": "Some of these results are doubtful; see the notes after them.", "values": {"electronic_permittivity": null, "refractive_index": null, "principal_refractive_indices": null, "birefringence": null, "reflectance_below_the_gap": null, "electronic_polarisability_Å3_per_formula_unit": null, "electronic_permittivity_tensor": null, "born_charges_e": null}, "structure": {"cell": {"a": 5.847, "b": 5.906, "c": 7.069, "alpha": 113.87, "beta": 113.42, "gamma": 90.78}, "sites": [["Fe", "1a", 0, 0, 0], ["In", "1a", 0.5098, 0.477, 0.9864], ["In", "1a", 0.7405, 0.2202, 0.4761], ["Te", "1a", 0.1338, 0.6439, 0.7159], ["Se", "1a", 0.3543, 0.3721, 0.2472], ["Se", "1a", 0.6225, 0.0757, 0.7346], ["Se", "1a", 0.9102, 0.8516, 0.2459]], "relaxed_in": "r²SCAN+rVV10", "starting_structure": "a calculated one from the Open Quantum Materials Database"}, "ground_state": {"method": "r²SCAN+rVV10", "program": "dft", "energy_above_hull_meV_per_atom": 36, "magnetic_order": "antiferromagnetic"}, "notes_on_the_results": {"notes": ["The numbers that follow are only as calculated, and are too unsure to count as results. The response to a field didn't converge with the k-points of our usual mesh, and a run on a finer one gave no result.", "Electronic permittivity ε∞, with the ions held: principal values of 6.79, 6.95 and 7.10, with a mean of 6.95. Well below the gap and above the vibrations, the mean gives a refractive index of 2.636, and the birefringence is 0.059.", "Born charges in e, as means over directions, with their range over an element's sites: Fe +1.77, In +2.73 to +2.82, Te −1.42, Se −1.97 to −1.96.", "Where the gap without exact exchange is narrow or closed, as it is here, HSE06's electronic permittivity can be far off."]}, "run_times": {"this_property": ["HSE06 single point (14 atoms, 24 k-points, spin-polarised): 2.8 min on 16 vCPUs (Intel Xeon).", "HSE06 DFPT permittivity and Born charges with their ground state (14 atoms, 24 k-points, spin-polarised): 2.2 h on 32 vCPUs (Intel Xeon).", "PBEsol+U single point, 4 runs (14 atoms, spin-polarised): from 15 s (18 k-points, light settings) to 43 s (32 k-points) on 4 vCPUs, summing to 96 s.", "PBEsol+U single point (14 atoms, 120 k-points, spin-polarised): 47 s on 16 vCPUs (Intel Xeon).", "PBEsol+U search for the lowest filling of the orbitals, 2 runs (14 atoms, 8 k-points, spin-polarised, light settings): 24 to 27 s each on 4 vCPUs.", "PBEsol+U single point with band energies, 2 runs (14 atoms, 120 k-points, spin-polarised): 90 s (bands at 15 k-points) and 1.8 min (bands at 113 k-points) on 16 vCPUs (Intel Xeon).", "HSE06 DFPT permittivity and Born charges with their ground state, unfinished (14 atoms, 90 k-points, spin-polarised): 15 h on 32 vCPUs (Intel Xeon).", "Together these used 550 vCPU-hours."]}}